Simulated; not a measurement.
{"formula": "CsBrF4", "space_group": "Immm", "property": "quasiparticle band gap", "method": {"name": "G₀W₀ from r²SCAN, without phonons or spin–orbit coupling, but for the values that name the coupling", "program": "dft", "known_error": "In our tests on 11 crystals to which it gave over 7 eV, G₀W₀ from r²SCAN missed the measured band gap by 0.45 eV on average and by up to 0.9, and was too wide in all five oxides and too narrow in three of four fluorides."}, "notes": ["For the gap with spin–orbit coupling, each band edge is moved as the coupling moves it in r²SCAN.", "Excitons absorb light below this gap: in our calculations on halides by 0.1 eV in a network with a narrow gap, as in PbI₂, and by 0.5 to 2.3 eV where the gap is wide or the complexes are separate, as in NaCl, LiF and Cs₂TiBr₆.", "The DFT code gives the quasiparticle levels, and our own scripts extrapolate them in plane waves and k-points and interpolate them onto a denser mesh of k-points.", "Coordinates of k are in the reciprocal axes of the conventional cell."], "structure": {"cell": {"a": 5.538, "b": 6.924, "c": 12.302}, "sites": [["Cs", "4i", 0, 0, 0.2164], ["Br", "2b", 0, 0.5, 0.5], ["Br", "2d", 0.5, 0, 0.5], ["F", "4g", 0, 0.2247, 0], ["F", "4j", 0.5, 0, 0.3436], ["F", "8l", 0, 0.308, 0.3881]], "relaxed_in": "r²SCAN", "starting_structure": "a calculated one from the Materials Project"}, "values": {"band_gap_eV": 7.53, "gap_type": "direct, or nearly so", "valence_top_at": "zone-boundary point k = (0, 0, 1)", "conduction_bottom_at": "zone-boundary point k = (0, 0, 1)", "least_direct_gap_eV": 7.53, "numerical_error_eV": 0.06, "quasiparticle_weight_at_valence_top": 0.81, "quasiparticle_weight_at_conduction_bottom": 0.83, "gap_between_the_same_states_in_r²SCAN_eV": 3.86, "gap_between_the_same_states_with_bare_exchange_eV": 13.6, "band_gap_with_spin_orbit_eV": 7.5, "least_direct_gap_with_spin_orbit_eV": 7.5}, "ground_state": {"method": "r²SCAN", "program": "dft", "energy_above_hull_meV_per_atom": 0, "band_gap_eV": 3.86, "magnetic_order": "none"}, "notes_on_the_results": {"notes": ["Other k-points, in another valley or along a flat band, lie so near an edge in energy that whether the gap is direct is too close to tell. Taken at face value, the valence band is 0.01 eV lower at Γ than at the zone-boundary point k = (0, 0, 1), and the conduction band is 0.03 eV higher at Γ than at the zone-boundary point k = (0, 0, 1).", "On 32 k-points, with the screening and the empty bands cut off at 100 eV, G₀W₀'s gap is an unconverged 7.44 eV. Extrapolating the mesh, from 12 and 32 points, changes that by 0.00 eV. Extrapolating the basis, by runs with harder PAW files and cutoffs of up to 260 eV on a coarser mesh, and by a remainder that is fitted to higher cutoffs in small cells, changes it by +0.09 eV. The numerical error is about ±0.06 eV, mostly from the basis.", "Leaving out phonons usually makes so wide a gap wider than the real one, but G₀W₀ itself can fall short here, and the two errors then partly cancel: against measured gaps with the phonons' narrowing removed, G₀W₀ from r²SCAN was 0.3 eV too narrow in MgO and 0.9 in LiF."]}, "run_times": {"this_property": ["G₀W₀@r²SCAN quasiparticle energies with their ground state, 4 runs (12 atoms): from 10 s (4 k-points, 580 bands, 100 eV screening cutoff) to 60 s (4 k-points, 1,189 bands, 165 eV screening cutoff) on 4 vCPUs (AMD EPYC), summing to 2.1 min.", "G₀W₀@r²SCAN quasiparticle energies with their ground state, 2 runs (12 atoms): 15 s (32 k-points, 580 bands, 100 eV screening cutoff) and 45 s (4 k-points, 2,300 bands, 260 eV screening cutoff) on 16 vCPUs (AMD EPYC).", "r²SCAN single point with band energies (12 atoms, 48 k-points, bands at 6 k-points): 9 s on 4 vCPUs (AMD EPYC).", "r²SCAN+SOC single point with band energies (12 atoms, 48 k-points, with a search for the band edges over many further k-points): 12 s on 16 vCPUs (AMD EPYC).", "Together these used 28 vCPU-minutes."]}}